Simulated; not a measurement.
{"formula": "Hg3VO2F6", "space_group": "C2/m", "property": "electric field gradients and quadrupole couplings", "method": {"name": "r²SCAN+U+rVV10 (U = 1 eV on V)", "program": "dft", "known_error": "These runs use the DFT code's usual PAW data, as the ground state did."}, "notes": ["The gradients are for atoms at rest. Vzz is the tensor's principal value of largest size. A coupling is the size of eQVzz/h, for the isotope's tabulated quadrupole moment Q (Stone, IAEA, INDC(NDS)-0833, 2021). A site's number counts its element's sites in the structure's order.", "Spin–orbit coupling is left out, which can move the gradients at and beside Hg. In our tests it moved some heavy elements' by next to nothing, and Bi's in Bi₂Se₃ by over half.", "The gradients are those of the magnetic state, whose order, uneven filling of the orbitals or slight distortion can give a site a gradient or an asymmetry that the structure's symmetry forbids. Where it makes a site's atoms differ, the largest is given. An NQR line leaves out the hyperfine field of that order, which would split it.", "The remaining notes are on the crystal's structure and ground state.", "In our tests on five chlorides and bromides, the gap in r²SCAN with a U was up to 1.5 eV too narrow. We have tested no fluoride, whose gap may be several eV too narrow.", "r²SCAN+U+rVV10 can choose the wrong magnetic order, or give one to a crystal that really has none.", "A U can give moments to a compound with one d electron that really has none, as it does the metal SrVO₃, and VO₂, whose ions really pair."], "caution": "Some of these results are doubtful; see the notes after them.", "structure": {"cell": {"a": 12.231, "b": 6.838, "c": 4.522, "beta": 106.14}, "sites": [["Hg", "2a", 0, 0, 0], ["Hg", "4e", 0.25, 0.25, 0], ["V", "2d", 0, 0.5, 0.5], ["O", "4i", 0.1696, 0, 0.0695], ["F", "4i", 0.4099, 0, 0.0948], ["F", "8j", 0.0926, 0.3023, 0.4285]], "relaxed_in": "r²SCAN+U+rVV10 (U = 1 eV on V)", "starting_structure": "a calculated one from the Alexandria database"}, "values": {"sites": {"Hg1": {"Vzz_1e21_V_per_m2": -58.1, "asymmetry": 0.09, "Vzz_axis": "towards a neighbouring O", "isotope": "201Hg", "quadrupole_coupling_size_MHz": 543, "highest_NQR_line_MHz": 272}, "Hg2": {"Vzz_1e21_V_per_m2": -51.3, "asymmetry": 0.38, "Vzz_axis": "towards a neighbouring O", "isotope": "201Hg", "quadrupole_coupling_size_MHz": 480, "highest_NQR_line_MHz": 246}, "V": {"Vzz_1e21_V_per_m2": 10.4, "asymmetry": 0.14, "isotope": "51V", "quadrupole_coupling_size_MHz": 13.1, "highest_NQR_line_MHz": 2.8}, "O": {"Vzz_1e21_V_per_m2": -14.5, "asymmetry": 0.14, "isotope": "17O", "quadrupole_coupling_size_MHz": 8.99, "highest_NQR_line_MHz": 2.69}, "F1": {"Vzz_1e21_V_per_m2": 6.51, "asymmetry": 0.96}, "F2": {"Vzz_1e21_V_per_m2": 6.39, "asymmetry": 0.3}}}, "ground_state": {"method": "r²SCAN+U+rVV10", "program": "dft", "energy_above_hull_meV_per_atom": 25, "magnetic_order": "ferromagnetic", "kind_of_order_is_decided_in_this_method": false}, "notes_on_the_results": {"notes": ["We haven't compared a gradient at Hg1 and Hg2 with measurement, so the known error doesn't cover it.", "Where the asymmetry is near 1, Vzz's sign and axis say little.", "The remaining notes are on the crystal's structure and ground state.", "The crystal lies 25 meV per atom above another structure of this formula, one from our own calculations in space group R-3m.", "The magnetic order is undecided, since the lowest states are too close to rank with confidence.", "The electrons with a U may settle in several states, and this is the lowest that a search found in this cell."]}, "run_times": {"this_property": ["r²SCAN+U+rVV10 single point with electric field gradients (12 atoms, 216 k-points, spin-polarised): 97 s on 4 vCPUs (Intel Xeon)."]}}